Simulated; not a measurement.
{"formula": "La3Au3Sb4", "space_group": "I-43d", "property": "quasiparticle band gap", "method": {"name": "G₀W₀ from r²SCAN with the DFT code's correction for the incomplete basis and the self-energy's off-diagonal terms, without phonons or spin–orbit coupling, but for the values that name the coupling", "program": "The DFT code, with the basis correction and the off-diagonal terms from", "known_error": "In our one test on a compound of Au, G₀W₀ from r²SCAN with the basis correction and the self-energy's diagonal alone lay 0.20 eV below one measured optical gap (8%), which an exciton can lower. Spin–orbit coupling was included in that test."}, "notes": ["For the gap with spin–orbit coupling, each band edge is moved as the coupling moves it in r²SCAN.", "Coordinates of k are in the reciprocal axes of the conventional cell."], "caution": "The crystal's structure or ground state is in some doubt; see the notes after the results.", "structure": {"cell": {"a": 10.158}, "sites": [["La", "12a", 0.375, 0, 0.25], ["Au", "12b", 0.875, 0, 0.25], ["Sb", "16c", 0.0846, 0.0846, 0.0846]], "relaxed_in": "r²SCAN+rVV10", "starting_structure": "a calculated one from the Materials Project"}, "values": {"band_gap_eV": 0.86, "gap_type": "indirect", "valence_top_at": "near k = (0.4, 0, 0)", "conduction_bottom_at": "Γ", "least_direct_gap_eV": 0.98, "least_direct_gap_at": "Γ", "numerical_error_eV": 0.25, "quasiparticle_weight_at_valence_top": 0.77, "quasiparticle_weight_at_conduction_bottom": 0.77, "gap_between_the_same_states_in_r²SCAN_eV": 0.76, "gap_between_the_same_states_with_bare_exchange_eV": 4.2, "band_gap_with_spin_orbit_eV": 0.74, "least_direct_gap_with_spin_orbit_eV": 0.87}, "measured": ["Measured: band gap 0.15 eV (polycrystal, optical reflectivity).", "Measured: smallest direct gap 0.7 eV (polycrystal, optical reflectivity)."], "ground_state": {"method": "r²SCAN+rVV10", "program": "dft", "energy_above_hull_meV_per_atom": 0, "band_gap_eV": 0.75, "band_gap_with_spin_orbit_eV": 0.64, "magnetic_order": "none"}, "notes_on_the_results": {"notes": ["G₀W₀ starts from r²SCAN without rVV10, whose gap on this structure is 0.76 eV.", "At their nearest, the two edges' k-points lie 0.25 Å⁻¹ apart.", "On 32 k-points, with the screening and the empty bands cut off at 100 eV, G₀W₀'s gap is an unconverged 0.91 eV between the two states that form the edges with the basis correction, but before the bands mix. Extrapolating the mesh, from 16 and 32 points, changes that by 0.00 eV. The DFT code's own correction for the incomplete basis, taken from two further runs on that finer mesh, one without it and one with it and with the program's own choice of bands and screening cutoff, changes it by −0.06 eV. The self-energy's off-diagonal terms, which let the bands mix, are from one more run on that mesh, with more bands, and change the gap by 0.00 eV. An edge lies between the mesh's points, where the correction is interpolated. The numerical error is about ±0.25 eV, mostly from the basis. The basis's share of that error isn't measured for this crystal, but is taken as 40% of the correction, and at least 0.25 eV. That of the mixing is taken as 1% of the gap.", "r²SCAN can mix the empty f levels of La with the d levels, which the off-diagonal terms can undo.", "The weights Z, the gaps between the same states and any remark on the bands' order are for the states before they mix.", "The compact d and f levels of Au and La converge very slowly with the basis in GW, so where they form a band edge, the gap rests on the DFT code's correction for that basis, and may be off by a few tenths of an eV. Its accuracy isn't established for Au, where the error may be larger.", "The quasiparticle equation is linearised, but for the off-diagonal terms' effect, which is the difference between its roots with and without them. The weights Z are from the runs without the basis correction.", "The DFT code gives the quasiparticle levels and their correction for the basis, and our own scripts extrapolate them in k-points and interpolate them onto a denser mesh of k-points.", "The remaining notes are on the crystal's structure and ground state.", "The ground state's band edges weren't searched for again with spin–orbit coupling, so its gap with that may be too wide."]}, "run_times": {"this_property": ["G₀W₀@r²SCAN quasiparticle energies with their ground state (20 atoms, 16 k-points, 1,340 bands, 100 eV screening cutoff): 3.2 min on 16 vCPUs (AMD EPYC).", "G₀W₀@r²SCAN quasiparticle energies with their ground state (20 atoms, 32 k-points, 1,340 bands, 100 eV screening cutoff): 7.3 min on 60 vCPUs (Intel Xeon).", "r²SCAN+rVV10 single point with band energies, 2 runs (20 atoms, 4×4×4 k-mesh): 26 s (bands at 3 k-points) and 26 s (bands at 2 k-points) on 4 vCPUs (AMD EPYC).", "G₀W₀@r²SCAN quasiparticle energies without the basis correction, with their ground state (20 atoms, 32 k-points, 1,340 bands, 100 eV screening cutoff): 15 min on 4 vCPUs (Intel Xeon).", "G₀W₀@r²SCAN quasiparticle energies with the basis correction, with their ground state (20 atoms, 32 k-points, 895 bands, 100 eV screening cutoff): 14 min on 4 vCPUs (Intel Xeon).", "G₀W₀@r²SCAN quasiparticle energies with the basis correction and off-diagonal terms, with their ground state (20 atoms, 32 k-points, 1,046 bands, 100 eV screening cutoff): 54 min on 4 vCPUs (Intel Xeon).", "r²SCAN single point, 2 runs (20 atoms): 19 s (3×3×3 k-mesh) and 36 s (5×5×5 k-mesh) on 4 vCPUs (AMD EPYC).", "r²SCAN single point with band energies (20 atoms, 4×4×4 k-mesh, bands at 20 k-points): 24 s on 16 vCPUs (AMD EPYC).", "r²SCAN single point with band energies (20 atoms, 4×4×4 k-mesh, bands at 9 k-points): 46 s on 4 vCPUs (AMD EPYC).", "r²SCAN+SOC single point with band energies (20 atoms, 3×3×3 k-mesh, with a search for the band edges over many further k-points): 34 s on 16 vCPUs (AMD EPYC).", "r²SCAN single point with band energies (20 atoms, 4×4×4 k-mesh, bands at 2 k-points): 24 s on 4 vCPUs (AMD EPYC).", "Together these used 14 vCPU-hours."]}}